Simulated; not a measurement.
{"formula": "Sc2ZnAl3", "space_group": "Pmm2", "property": "electric field gradients and quadrupole couplings", "method": {"name": "r²SCAN", "program": "dft", "known_error": "In our tests on 74 crystals, 83 quadrupole couplings of various elements lay typically 10% from the measured ones, and within 25% four times in five, though small ones can be far off."}, "notes": ["The gradients are for atoms at rest. Vzz is the tensor's principal value of largest size. A coupling is the size of eQVzz/h, for the isotope's tabulated quadrupole moment Q (Stone, IAEA, INDC(NDS)-0833, 2021). A site's number counts its element's sites in the structure's order."], "caution": "Some of these results are doubtful; see the notes after them.", "structure": {"cell": {"a": 3.198, "b": 4.416, "c": 7.624}, "sites": [["Sc", "1a", 0, 0, 0], ["Sc", "1b", 0, 0.5, 0.4971], ["Zn", "1c", 0.5, 0, 0.667], ["Al", "1c", 0.5, 0, 0.3379], ["Al", "1d", 0.5, 0.5, 0.1648], ["Al", "1d", 0.5, 0.5, 0.8264]], "relaxed_in": "r²SCAN", "starting_structure": "a calculated one from the Alexandria database"}, "values": {"sites": {"Sc1": {"Vzz_1e21_V_per_m2": -3.23, "asymmetry": 0.04, "isotope": "45Sc", "quadrupole_coupling_size_MHz": 17.2, "highest_NQR_line_MHz": 3.68}, "Sc2": {"Vzz_1e21_V_per_m2": -3.43, "asymmetry": 0.03, "isotope": "45Sc", "quadrupole_coupling_size_MHz": 18.3, "highest_NQR_line_MHz": 3.91}, "Zn": {"Vzz_1e21_V_per_m2": 4.85, "asymmetry": 0.14, "isotope": "67Zn", "quadrupole_coupling_size_MHz": 14.3, "highest_NQR_line_MHz": 4.28}, "Al1": {"Vzz_1e21_V_per_m2": 1.99, "asymmetry": 0.15, "Vzz_axis": "along a", "isotope": "27Al", "quadrupole_coupling_size_MHz": 7.04, "highest_NQR_line_MHz": 2.1}, "Al2": {"Vzz_1e21_V_per_m2": 2.16, "asymmetry": 0.16, "Vzz_axis": "along a", "isotope": "27Al", "quadrupole_coupling_size_MHz": 7.66, "highest_NQR_line_MHz": 2.29}, "Al3": {"Vzz_1e21_V_per_m2": 2.1, "asymmetry": 0.17, "Vzz_axis": "along a", "isotope": "27Al", "quadrupole_coupling_size_MHz": 7.44, "highest_NQR_line_MHz": 2.22}}}, "ground_state": {"method": "r²SCAN", "program": "dft", "energy_above_hull_meV_per_atom": 11, "magnetic_order": "none"}, "notes_on_the_results": {"notes": ["By Löwdin's projections, Al1's p orbital along the axis of Vzz holds 0.80 electrons, and the two across it 0.90 each on average; Al2's p orbital along the axis of Vzz holds 0.78 electrons, and the two across it 0.84 each on average; Al3's p orbital along the axis of Vzz holds 0.81 electrons, and the two across it 0.98 each on average. These counts move charge from anions to cations, so they compare only between sites with like neighbours, and to about 0.03 electron. In our tests an imbalance of under 0.2 electron followed the gradient poorly.", "At Sc1, Sc2 and Zn, a coarser mesh of k-points may change the gradient by up to a quarter, or by 0.04 × 10²¹ V/m² where it is small.", "The remaining notes are on the crystal's structure and ground state.", "Another structure of this formula, one built by analogy with a form of Zr₂ZnAl₃, in space group R-3m, lies 10 meV per atom below the crystal."]}, "run_times": {"this_property": ["r²SCAN single point with electric field gradients (6 atoms, 3,648 k-points): 10 s on 16 vCPUs (AMD EPYC).", "r²SCAN single point with electric field gradients (6 atoms, 1,680 k-points): 47 s on 4 vCPUs (Intel Xeon).", "r²SCAN single point (6 atoms, 840 k-points): 35 s on 4 vCPUs (Intel Xeon).", "Together these used 8.1 vCPU-minutes."]}}